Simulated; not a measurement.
{"formula": "Cs2Cd2SnTe4", "space_group": "C2/m", "property": "electric field gradients and quadrupole couplings", "method": {"name": "r²SCAN+rVV10", "program": "dft", "known_error": "In our tests on 74 crystals, 83 quadrupole couplings of various elements lay typically 10% from the measured ones, and within 25% four times in five, though small ones can be far off."}, "notes": ["The gradients are for atoms at rest. Vzz is the tensor's principal value of largest size. A coupling is the size of eQVzz/h, for the isotope's tabulated quadrupole moment Q (Stone, IAEA, INDC(NDS)-0833, 2021). A site's number counts its element's sites in the structure's order.", "Spin–orbit coupling is left out, which can move the gradients at and beside Sn and Te. In our tests it moved some heavy elements' by next to nothing, and Bi's in Bi₂Se₃ by over half.", "The remaining notes are on the crystal's structure and ground state.", "Without spin–orbit coupling, a narrow gap in r²SCAN+rVV10 of a compound of Sb, Te, Hg or Tl can be too wide as well as too narrow."], "structure": {"cell": {"a": 17.202, "b": 4.672, "c": 8.894, "beta": 108.55}, "sites": [["Cs", "4i", 0.129, 0, 0.5559], ["Cd", "4i", 0.3313, 0, 0.0256], ["Sn", "2a", 0, 0, 0], ["Te", "4i", 0.2001, 0, 0.1752], ["Te", "4i", 0.4877, 0, 0.241]], "relaxed_in": "r²SCAN+rVV10", "starting_structure": "a calculated one from the Alexandria database"}, "values": {"sites": {"Cs": {"Vzz_1e21_V_per_m2": -2.8, "asymmetry": 0.06, "Vzz_axis": "at 49° to its shortest bond (to Te)", "isotope": "133Cs", "quadrupole_coupling_size_MHz": 0.232, "highest_NQR_line_MHz": 0.05}, "Cd": {"Vzz_1e21_V_per_m2": -5.71, "asymmetry": 0.52}, "Sn": {"Vzz_1e21_V_per_m2": 10.5, "asymmetry": 0.02}, "Te1": {"Vzz_1e21_V_per_m2": -6.62, "asymmetry": 0.29}, "Te2": {"Vzz_1e21_V_per_m2": 17.6, "asymmetry": 0.28}}}, "ground_state": {"method": "r²SCAN+rVV10", "program": "dft", "energy_above_hull_meV_per_atom": 19, "magnetic_order": "none"}, "run_times": {"this_property": ["r²SCAN+rVV10 single point with electric field gradients (9 atoms, 135 k-points): 12 s on 16 vCPUs (Intel Xeon)."]}}